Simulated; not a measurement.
{"formula": "Tl2HgZnCl6", "space_group": "C2/m", "property": "relaxed structure and formation energy", "method": {"name": "r²SCAN+rVV10", "program": "our DFT code"}, "notes": ["The values with spin–orbit coupling rest on a further run, with no atom moved. All the others leave it out. In our tests on six compounds, our DFT code and VASP differed by 0.01 eV per atom on average in the coupling's effect on the formation energy.", "The hull is built from a list of measured and predicted phases of these elements, in the same method. Most of those were relaxed by a learned potential and then loosely by DFT, which in a few left the potential's cell as it was.", "Without spin–orbit coupling, which lowers free atoms of Tl, Pb, Bi and Po, the cohesive energy is too high.", "A label such as Cl1 counts that element's sites, in the structure's order.", "Through its 9 Cl, Tl shares faces with 1 Tl, 1 Hg and 2 Zn, edges with 4 Tl, 3 Hg and 1 Zn, and corners with 6 Tl and 1 Zn. Through its 6 Cl, Hg shares faces with 2 Tl, edges with 6 Tl, and corners with 6 Zn. Through its 6 Cl, Zn shares faces with 4 Tl, edges with 2 Tl, and corners with 2 Tl and 6 Hg.", "Our list of phases has no other structure of this formula, so none was compared.", "Without spin–orbit coupling, the gap in r²SCAN+rVV10 of a halide of Tl or Pb is typically about 10% too narrow."], "values": {"formation_energy_eV_per_atom": -1.153, "energy_above_hull_meV_per_atom": 39, "cohesive_energy_eV_per_atom": 2.65, "band_gap_eV": 2.15, "gap_is_direct": false, "least_direct_gap_eV": 2.33, "density_g_per_cm3": 5.71, "volume_Å3_per_atom": 25.83, "magnetic_order": "none", "formation_energy_with_spin_orbit_eV_per_atom": -1.112, "band_gap_with_spin_orbit_eV": 2.14, "least_direct_gap_with_spin_orbit_eV": 2.32, "dimensions_of_bonding": 3, "is_polar": false, "nearest_neighbours_Å": {"Zn–Cl": 2.39, "Hg–Cl": 2.42, "Tl–Cl": 3.17}, "neighbours": {"Tl": "9 Cl at 3.17 to 3.67 Å [3 more Cl at 4.16 to 4.27 Å]", "Hg": "6 Cl (2 at 2.42 and 4 at 2.84 Å, the nearest two 180° apart)", "Zn": "6 Cl (4 at 2.39 and 2 at 2.61 Å) [ZnCl₆ octahedron]", "Cl1": "1 Hg at 2.42 Å, 1 Zn at 2.61 Å (Hg–Cl–Zn 152°) and 3 Tl (1 at 3.25 and 2 at 3.61 Å)", "Cl2": "1 Zn at 2.39 Å, 1 Hg at 2.84 Å and 3 Tl (1 at 3.17, 1 at 3.26 and 1 at 3.67 Å)"}, "lowest_mixture_of_other_formulas": [{"formula": "TlHgCl3", "space_group": "Pnma", "share_of_atoms": 0.5, "formation_energy_eV_per_atom": -1.022, "structure_is_from": "the Materials Project"}, {"formula": "Tl2ZnCl4", "space_group": "P2_1/m", "share_of_atoms": 0.35, "formation_energy_eV_per_atom": -1.335, "structure_is_by_analogy": true}, {"formula": "ZnCl2", "space_group": "P4_2/nmc", "share_of_atoms": 0.15, "formation_energy_eV_per_atom": -1.424, "structure_is_from": "the Materials Project"}], "energy_above_that_mixture_meV_per_atom": 39}, "structure": {"cell": {"a": 11.874, "b": 7.058, "c": 7.526, "beta": 125.02}, "sites": [["Tl", "4i", 0.2396, 0, 0.7264], ["Hg", "2a", 0, 0, 0], ["Zn", "2d", 0, 0.5, 0.5], ["Cl", "4i", 0.2445, 0, 0.1629], ["Cl", "8j", 0.0431, 0.2624, 0.3203]], "relaxed_in": "r²SCAN+rVV10", "before_relaxation": {"source": "a calculated one from the Alexandria database", "space_group": "P-1", "cell": {"a": 6.944, "b": 7.031, "c": 7.838, "alpha": 93.18, "beta": 115.34, "gamma": 117.13}, "sites": [["Tl", "2i", 0.4708, 0.2243, 0.6981], ["Hg", "1a", 0, 0, 0], ["Zn", "1g", 0, 0.5, 0.5], ["Cl", "2i", 0.0235, 0.7812, 0.3363], ["Cl", "2i", 0.106, 0.7774, 0.867], ["Cl", "2i", 0.4433, 0.6751, 0.6628]]}}, "notes_on_the_results": {"notes": ["DFT reaches this structure both by itself and after a learned potential has taken the relaxation's first steps. No distortion of lower symmetry was looked for, except any that an order of spins or orbitals brings, so the crystal may be unstable against one.", "The crystal's relaxation began in space group P-1 with 10 atoms in the primitive cell, and ended within 0.03 Å of the higher symmetry of space group C2/m.", "The formation energy is relative to hcp Tl, solid Hg, hcp Zn and Cl₂ molecules.", "No moments survive from a start with parallel spins.", "The band gap is indirect, from a point near k = (0.3, 0.38, −0.38) to Γ. The least direct gap lies at Γ. Here k is in the reciprocal axes of the conventional cell."], "on_the_method": {"known_error": "On compounds with a large volume per atom in our tests, it missed measured formation enthalpies by 0.06 eV per atom and volumes by 1.7% on average. Its competing phases and elements may have used any of our builds. Put on one zero, their energies agreed within 0.13 meV per atom in nine of ten, but about one magnetic run in fifty ended in another state."}}, "run_times": {"relaxation_and_ground_state": ["The learned potential PET-MAD, first guess at the structure, which DFT may not use (10 atoms): 21 s on 4 vCPUs (Intel Xeon).", "Our DFT code, r²SCAN+rVV10 single point, 2 runs (10 atoms, 48 k-points, spin-polarised): 7 to 21 s each on 16 vCPUs (Intel Xeon).", "Our DFT code, r²SCAN+rVV10 single point (10 atoms, 3×3×3 k-mesh): 12 s on 4 vCPUs (Intel Xeon).", "Our DFT code, r²SCAN+rVV10 relaxation, 4 runs (10 atoms): from 7 s (3×3×3 k-mesh, 6 steps) to 19 s (48 k-points, 14 steps) on 16 vCPUs (Intel Xeon), summing to 45 s.", "Our DFT code, r²SCAN+rVV10 single point with band energies, 3 runs (10 atoms, 48 k-points): from 7 s (bands at 113 k-points) to 23 s (bands at 51 k-points) on 16 vCPUs (Intel Xeon), summing to 41 s.", "Our DFT code, r²SCAN+rVV10+SOC single point with band energies (10 atoms, 3×3×3 k-mesh, bands at 15 k-points): 26 s on 16 vCPUs (Intel Xeon).", "Together these used 40 vCPU-minutes."]}}